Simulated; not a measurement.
{"formula": "Ag8SeS2", "space_group": "C2/m", "property": "Bader charges", "method": {"name": "r²SCAN, with Bader's analysis of the density", "program": "our DFT code", "known_error": "In our tests on over 100 crystals, our DFT code's and VASP's mean charges of an element differed by 0.01 e in the median, and by about 0.3 e at most, in perchlorates, where our DFT code's match a calculation with all the electrons."}, "notes": ["Sites are numbered by element in the order of the structure's list, and are given only where an element's atoms differ by 0.05 e or more.", "A Bader charge is not an oxidation state: in a salt it's usually smaller, and in an alloy it also counts how the atoms share the space.", "Our own script averages the atoms' charges, and gives any maximum of the density on a bond between two like atoms of a non-metal or metalloid to those atoms.", "Electrons between the atoms, as in an electride, count as an atom's unless the density has a maximum there."], "caution": "The crystal's structure or ground state is in some doubt; see the notes after the results.", "structure": {"cell": {"a": 13.573, "b": 4.64, "c": 7.808, "beta": 117.97}, "sites": [["Ag", "4i", 0.1253, 0, 0.5698], ["Ag", "4i", 0.1926, 0, 0.9932], ["Ag", "4i", 0.3599, 0, 0.8391], ["Ag", "4i", 0.4272, 0, 0.2368], ["Se", "2a", 0, 0, 0], ["S", "4i", 0.3648, 0, 0.5175]], "relaxed_in": "r²SCAN", "starting_structure": "a calculated one from the Alexandria database"}, "values": {"mean_charges_e": {"Ag": 0.25, "Se": -0.56, "S": -0.71}, "charges_of_unlike_sites_e": {"Ag1": 0.34, "Ag2": 0.1, "Ag3": 0.28, "Ag4": 0.27}, "mean_basin_volumes_Å3": {"Ag": 18.5, "Se": 25.5, "S": 21.8}}, "ground_state": {"method": "r²SCAN", "program": "our DFT code", "energy_above_hull_meV_per_atom": 85, "magnetic_order": "none"}, "notes_on_the_results": {"notes": ["The remaining notes are on the crystal's structure and ground state.", "Started from a learned potential's guess instead, DFT relaxes the crystal into another form, with space group C2/m and 18.98 Å³ per atom, which is 16 meV per atom lower, and which the energy above the hull doesn't count."]}, "run_times": {"this_property": ["Our DFT code, r²SCAN single point with Bader charges (11 atoms, 480 k-points): 14 s on 16 vCPUs (AMD EPYC)."]}}